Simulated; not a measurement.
{"property": "adsorption energy", "adsorbate": "O", "adsorbate_name": "oxygen atom", "adsorbate_formula": "O", "surface": "bare β-Mo₂N(001)", "series": ["Adsorption of single atoms on bare β-Mo₂N(001), changing the element", "Adsorption of OHx on bare β-Mo₂N(001), changing the number of H", "Adsorption of O on the bare (100) faces of cubic nitrides and carbides, changing the compound"], "definition": "The energy of the slab with one adsorbate, less those of the relaxed clean slab and the free adsorbate, so that a negative one means binding. It has no zero-point, thermal or spin–orbit term.", "method": "Plane-wave PAW DFT, with a dipole correction and Gaussian smearing of 0.2 eV, extrapolated to none. r²SCAN+rVV10 relaxed the slabs at a cutoff of 570 eV with a shifted 2×2 mesh, and their energies are single points with a Γ-centred 3×3 mesh. rev-vdW-DF2, vdW-DF2 and RPBE each relaxed the lowest structure and its references again, with no search of its own (so a looser form may be lower in it) and with the slab scaled to its own lattice, at 510 eV (570 for vdW-DF2). The free adsorbate is in a box, at Γ with 0.01 eV of smearing. The DFT code's cutoffs are the middle of a smooth edge, and its single points have its search for lower electronic states. The slab's runs have no spin, though r²SCAN+rVV10 would lower the clean one's free energy at this smearing by 0.04 eV by making it magnetic, which is probably an artefact.", "slab": "The slab was cut from the bulk crystal, with 4 atomic layers. The lowest 2 are held at the bulk's places. The best arrangements from annealing with the learned potential PET-MAD-S were at most 0.01 eV lower in DFT. Its cell has 64 Mo and 32 N, and one adsorbate on one side, which is 0.69 per nm².", "search": "The learned potential PET-MAD with D3 and another learned potential proposed poses from 128 starts and 8 further moves. DFT took a few steps in 9 trials, and went on to relax 3. The search didn't look for reactions with the surface or for sites beneath it, which may lie lower. Starts were put in contact, so a barrier may lie between the gas and a structure here.", "known_errors": "Against 5 measured energies of small molecules on RuO₂, IrO₂ and TiN, r²SCAN+rVV10 failed our check. It missed them by 0.47 eV on average (41% of their mean), mostly binding too strongly. The other methods' errors in the energies were 31% in rev-vdW-DF2, 17% in vdW-DF2 and 36% in RPBE. Against the RPA on its own structures, on Cu, Ru, Mo and TiN, r²SCAN+rVV10 bound molecules more strongly by 0.42 eV on average (44%, in 38 cases), and atoms and radicals by 0.45 eV (12%, in 17). rev-vdW-DF2 did so by 21% and 13%. In 70 random cases, two searches that were at least as thorough as this one differed by over 0.05 eV in five (by up to 1.2 eV, or about 50%), and in a sixth only one of them found a minimum with the molecule whole. So a lower structure is missed in a few per cent or more. In 25 cases, 1.3 to 2 times the area moved the energy by 0.02 eV on average (1%), and 0.19 at most. On ten metallic faces two more held layers moved CO's and O's energies by 0.06 eV on average (2%), and by 0.13 at most.", "notes": ["The energies here count from a higher, metastable form."], "adsorption_energy_eV": {"r²SCAN+rVV10": -6.14, "rev-vdW-DF2": -6.31, "vdW-DF2": -5.92, "RPBE": -5.65}, "the_same_from_half_of_O2_eV": {"r²SCAN+rVV10": -3.3, "rev-vdW-DF2": -3.23, "vdW-DF2": -3.22, "RPBE": -2.75}, "in_r²SCAN+rVV10": {"geometry": {"about": "A bond here is a distance within 0.4 Å of the sum of two covalent radii, or 0.3 Å with H.", "binding": "It is bonded to 3 Mo of the surface, in a hollow with no atom of the next layer beneath it.", "bonds_to_the_surface": {"adsorbate O to surface Mo (which had 2 N among its neighbours)": {"ang": [1.99], "bond_index_ICOBI": [0.67]}, "adsorbate O to surface Mo (which had 3 N among its neighbours)": {"ang": [2.22, 2.22], "bond_index_ICOBI": [0.4, 0.4]}}, "height_of_its_lowest_O_over_the_outermost_Mo_and_N_ang": 0.98, "largest_move_in_the_slab_but_for_H_ang": {"Mo": 0.27}, "shortest_distance_to_its_periodic_images_ang": 12.01}, "parts_of_the_energy_eV": {"straining_the_slab": 0.5, "joining_the_two_in_those_shapes": -6.64}, "rVV10's_term_within_the_whole_eV": -0.1, "bader_charges_e": {"net_on_the_adsorbate's_atoms": -1.11, "at_its_closest_bonds_before_and_after": {"surface Mo (which had 2 N among its neighbours)": [0.62, 0.94], "surface Mo (which had 3 N among its neighbours)": [0.94, 1.15]}}, "work_function_clean_and_covered_eV": [3.79, 3.86], "d_band_centre_of_the_clean_site_from_the_fermi_level_eV": {"Mo": -0.34}, "moments_muB": {"free_adsorbate": 2.0, "clean_slab": 0.0, "slab_with_the_adsorbate": 0.0, "of_which_on_the_adsorbate_by_hirshfeld": 0.0}, "vibrations": {"about": "Harmonic and unscaled. The slab is fixed but for atoms bonded to the adsorbate (unless 6.5 or more times as heavy as their partner), so some modes are partly the slab's. The zero-point change is with all of it fixed. The adsorbed list has only modes with over 12% of their kinetic energy on the adsorbate. Modes against the surface are rough, and those under 100 cm⁻¹ aren't listed.", "adsorbed_per_cm": [513], "change_of_zero_point_energy_on_adsorption_eV": 0.06}, "other_relaxed_structures": [{"binding": "It is bonded to 1 Mo of the surface.", "closest_bonds": ["adsorbate O to surface Mo (which had 3 N among its neighbours), 1.69 Å"], "energy_from_the_same_zero_eV": -6.07}], "structure": {"about": "In Å, from the slab's nearest atom, with z along the outward normal.", "cell_ang": [[12.014, 0.0, 0.0], [0.0, 12.014, 0.0], [0.0, 0.0, 23.0]], "adsorbate": ["O 1.13 1.13 1.18"], "nearest_atoms_of_the_slab": ["Mo 0.00 0.00 0.00", "Mo 2.81 0.17 0.08", "Mo 0.17 2.81 0.08", "N 1.47 -1.61 0.32", "N -1.61 1.47 0.32", "Mo 2.99 2.99 -0.07", "Mo 1.49 1.49 -1.82", "N 4.50 1.51 0.36", "N 1.51 4.50 0.36", "N 2.96 -0.06 -1.92", "N -0.06 2.96 -1.92"]}}, "as_the_other_functionals_relaxed_it": {"rev-vdW-DF2": {"lattice_longer_by_percent": 0.3, "bond_from_its_O_to_Mo_ang": 2.0}, "vdW-DF2": {"lattice_longer_by_percent": 2.9, "bond_from_its_O_to_Mo_ang": 2.03}, "RPBE": {"lattice_longer_by_percent": 1.0, "bond_from_its_O_to_Mo_ang": 2.0}}, "orbital_levels_from_the_vacuum_eV": {"about": "An empty level within 1.2 eV of the vacuum is left out.", "r²SCAN+rVV10": {"free_adsorbate": {"highest_filled": -7.89, "lowest_empty": -5.43}}}, "runs_below": "They are those on the slab with its adsorbate, and any that ran out of memory. The references' had like inputs, and are left out with their warnings. The first steps were stopped after six on purpose, which the DFT code can call a failure.", "run_times": ["relaxations with a learned potential, and not DFT (97 atoms): 4 s on one shared H100.", "search for poses with the learned potential PET-MAD-S 1.6.0 and D3 (97 atoms): 734 s on 16 vCPUs (AMD EPYC).", "r²SCAN+rVV10 first steps from several poses in the DFT code, 3 runs (97 atoms): 404 to 1,127 s each on 8 vCPUs (AMD EPYC, Intel Xeon).", "r²SCAN+rVV10 relaxation (97 atoms): 474 s on 8 vCPUs (AMD EPYC).", "r²SCAN+rVV10 forces at displaced structures, for vibrations, in the DFT code (97 atoms): 1,531 s on 8 vCPUs (AMD EPYC).", "r²SCAN+rVV10 single point, 2 runs (97 atoms): 234 to 532 s each on 16 vCPUs (AMD EPYC).", "rev-vdW-DF2 relaxation (97 atoms): 218 s on 8 vCPUs (AMD EPYC).", "rev-vdW-DF2 single point (97 atoms): 91 s on 16 vCPUs (AMD EPYC).", "vdW-DF2 relaxation (97 atoms): 198 s on 8 vCPUs (AMD EPYC).", "vdW-DF2 single point (97 atoms): 107 s on 16 vCPUs (AMD EPYC).", "RPBE relaxation (97 atoms): 171 s on 8 vCPUs (AMD EPYC).", "RPBE single point (97 atoms): 91 s on 16 vCPUs (AMD EPYC)."]}